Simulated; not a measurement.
{"material": "amorphous La₀.₉Ca₀.₁O₁.₂₄N₀.₁₄ on GaN", "family": "amorphous insulators on GaN and silicon carbide", "design": {"channel": "GaN", "host": "La", "guest": "Ca", "share": 0.1, "nitrogen": 0.1}, "what": "one periodic stack of amorphous La₀.₉Ca₀.₁O₁.₂₄N₀.₁₄ and GaN(0001), with two interfaces", "formula": "Ca4Ga120La36H18N126O58", "method": "Quenched from the melt with the learned potential PET-MAD, and partly relaxed in r²SCAN with the channel's inner planes held. The barriers use this stack's line-up, HSE06 edges for the channel, and dielectric-dependent PBE0 edges for the vibrating glass. The channel is two mirrored halves, whose backs are capped with hydrogen and face each other across a gap.", "check_against_measurements": {"summary": "Barriers for holes were compared with 18 photoemission values from three groups, mostly of simple oxides on GaN. A change of insulator within one group's values was 0.63 eV off, against 1.03 eV for predicting no change, but among the metal oxides alone it was hardly better than predicting no change. Barriers for electrons failed the same check (1.6 eV off, no better than no change), and oxynitrides, the interface's own dipole and the other properties are unchecked.", "properties": {"barrier for holes": {"bar": "missed, with an error in a change of 0.63 eV, where 0.5 was allowed and predicting no change gives 1.03", "least_change_taken_as_resolved": "0.65 eV"}}, "failed": {"barrier for electrons": "an error in a change of 1.63 eV, against a bar of 0.50 and 1.60 for predicting no change"}}, "known_limit": "Against 12 measured cases on GaN and SiC, ten of this method's conduction edges were within about 0.8 eV, as often high as low. MgO's was about 3 eV too low, and that of an oxide of Al and Ti 1.5 eV too high. So a change in the barrier for electrons between insulators was no better than predicting none.", "caveats": ["By our own rule, a cell is partly crystallised if its cations' strongest Bragg peak is over half a perfect crystal's. Glassy ones have 0.15 to 0.4 of it, and some lie between.", "The hybrid's gaps of these glasses can miss those of real films by about 2 eV either way. Silica's is 9.9 eV against a measured 8.9 (Afanas'ev and Stesmans, 2000), and MgO's barriers on GaN are 2.3 eV for holes and 0.1 for electrons, against a measured 1.2 and 2.8 (Supardan and colleagues, 2019)."], "against_photoemission": "This very pair wasn't compared. In the check's La₂O₃ on GaN, the barrier for holes is 0.97 eV below one group's measured value. Nitrogen moves the valence edge, and this design may miss by another amount.", "quench_ps": 13.8, "partly_crystallised": false, "strongest_bragg_peak_of_the_cations": 0.355, "barriers_ev": {"electrons": 0.402, "holes": 0.034}, "r2scan_gap_at_one_k_point_ev": 1.894, "largest_force_left_ev_angstrom": 0.118, "structure_from_learned_potential": {"lattice_angstrom": [[9.567, 5.524, 0.0], [-9.567, 5.524, 0.0], [0.0, 0.0, 49.716]], "sites_fractional": [["Ga", 0.0167, 0.5166, 0.568], ["Ga", 0.1428, 0.8145, 0.5628], ["Ga", 0.007, 0.0029, 0.5638], ["Ga", 0.1685, 0.3595, 0.5645], ["Ga", 0.3152, 0.6484, 0.5621], ["Ga", 0.3284, 0.1661, 0.5569], ["Ga", 0.5018, 0.5014, 0.5656], ["Ga", 0.6675, 0.8281, 0.5645], ["Ga", 0.4839, 0.9794, 0.5676], ["Ga", 0.6644, 0.3298, 0.5674], ["Ga", 0.8537, 0.6668, 0.5638], ["Ga", 0.8378, 0.1674, 0.5669], ["N", 0.168, 0.6703, 0.5481], ["N", 0.3217, 0.993, 0.5532], ["N", 0.1667, 0.1802, 0.5525], ["N", 0.3421, 0.4997, 0.5489], ["N", 0.4946, 0.8211, 0.5523], ["N", 0.4998, 0.3316, 0.5521], ["N", 0.6758, 0.6627, 0.5533], ["N", 0.8344, 0.9994, 0.5527], ["N", 0.6577, 0.1548, 0.5559], ["N", 0.8318, 0.4893, 0.5521], ["N", 0.9975, 0.8391, 0.5482], ["N", 0.9929, 0.3346, 0.5513], ["Ga", 0.1659, 0.6658, 0.5105], ["Ga", 0.3321, 0.9965, 0.512], ["Ga", 0.1643, 0.1688, 0.5117], ["Ga", 0.3345, 0.4997, 0.5109], ["Ga", 0.4992, 0.8313, 0.5127], ["Ga", 0.5029, 0.336, 0.5119], ["Ga", 0.6685, 0.6662, 0.513], ["Ga", 0.8333, 0.0004, 0.5129], ["Ga", 0.6661, 0.1654, 0.5141], ["Ga", 0.8339, 0.498, 0.513], ["Ga", 0.9992, 0.8337, 0.5104], ["Ga", 0.9983, 0.3339, 0.5127], ["N", 0.0, 0.5, 0.4992], ["N", 0.1667, 0.8333, 0.4992], ["N", 0.0, 0.0, 0.4992], ["N", 0.1667, 0.3333, 0.4992], ["N", 0.3333, 0.6667, 0.4992], ["N", 0.3333, 0.1667, 0.4992], ["N", 0.5, 0.5, 0.4992], ["N", 0.6667, 0.8333, 0.4992], ["N", 0.5, 0.0, 0.4992], ["N", 0.6667, 0.3333, 0.4992], ["N", 0.8333, 0.6667, 0.4992], ["N", 0.8333, 0.1667, 0.4992], ["Ga", 0.0, 0.5, 0.4599], ["Ga", 0.1667, 0.8333, 0.4599], ["Ga", 0.0, 0.0, 0.4599], ["Ga", 0.1667, 0.3333, 0.4599], ["Ga", 0.3333, 0.6667, 0.4599], ["Ga", 0.3333, 0.1667, 0.4599], ["Ga", 0.5, 0.5, 0.4599], ["Ga", 0.6667, 0.8333, 0.4599], ["Ga", 0.5, 0.0, 0.4599], ["Ga", 0.6667, 0.3333, 0.4599], ["Ga", 0.8333, 0.6667, 0.4599], ["Ga", 0.8333, 0.1667, 0.4599], ["N", 0.1667, 0.6667, 0.447], ["N", 0.3333, 1.0, 0.447], ["N", 0.1667, 0.1667, 0.447], ["N", 0.3333, 0.5, 0.447], ["N", 0.5, 0.8333, 0.447], ["N", 0.5, 0.3333, 0.447], ["N", 0.6667, 0.6667, 0.447], ["N", 0.8333, 1.0, 0.447], ["N", 0.6667, 0.1667, 0.447], ["N", 0.8333, 0.5, 0.447], ["N", 0.0, 0.8333, 0.447], ["N", 1.0, 0.3333, 0.447], ["Ga", 0.1667, 0.6667, 0.4076], ["Ga", 0.3333, 1.0, 0.4076], ["Ga", 0.1667, 0.1667, 0.4076], ["Ga", 0.3333, 0.5, 0.4076], ["Ga", 0.5, 0.8333, 0.4076], ["Ga", 0.5, 0.3333, 0.4076], ["Ga", 0.6667, 0.6667, 0.4076], ["Ga", 0.8333, 1.0, 0.4076], ["Ga", 0.6667, 0.1667, 0.4076], ["Ga", 0.8333, 0.5, 0.4076], ["Ga", 0.0, 0.8333, 0.4076], ["Ga", 1.0, 0.3333, 0.4076], ["N", 0.0, 0.5, 0.3948], ["N", 0.1667, 0.8333, 0.3948], ["N", 0.0, 0.0, 0.3948], ["N", 0.1667, 0.3333, 0.3948], ["N", 0.3333, 0.6667, 0.3948], ["N", 0.3333, 0.1667, 0.3948], ["N", 0.5, 0.5, 0.3948], ["N", 0.6667, 0.8333, 0.3948], ["N", 0.5, 0.0, 0.3948], ["N", 0.6667, 0.3333, 0.3948], ["N", 0.8333, 0.6667, 0.3948], ["N", 0.8333, 0.1667, 0.3948], ["Ga", 0.0, 0.5, 0.3554], ["Ga", 0.1667, 0.8333, 0.3554], ["Ga", 0.0, 0.0, 0.3554], ["Ga", 0.1667, 0.3333, 0.3554], ["Ga", 0.3333, 0.6667, 0.3554], ["Ga", 0.3333, 0.1667, 0.3554], ["Ga", 0.5, 0.5, 0.3554], ["Ga", 0.6667, 0.8333, 0.3554], ["Ga", 0.5, 0.0, 0.3554], ["Ga", 0.6667, 0.3333, 0.3554], ["Ga", 0.8333, 0.6667, 0.3554], ["Ga", 0.8333, 0.1667, 0.3554], ["N", 0.1667, 0.6667, 0.3425], ["N", 0.3333, 1.0, 0.3425], ["N", 0.1667, 0.1667, 0.3425], ["N", 0.3333, 0.5, 0.3425], ["N", 0.5, 0.8333, 0.3425], ["N", 0.5, 0.3333, 0.3425], ["N", 0.6667, 0.6667, 0.3425], ["N", 0.8333, 1.0, 0.3425], ["N", 0.6667, 0.1667, 0.3425], ["N", 0.8333, 0.5, 0.3425], ["N", 0.0, 0.8333, 0.3425], ["N", 1.0, 0.3333, 0.3425], ["H", 0.3333, 1.0, 0.322], ["H", 0.1667, 0.1667, 0.322], ["H", 0.3333, 0.5, 0.322], ["H", 0.5, 0.8333, 0.322], ["H", 0.6667, 0.6667, 0.322], ["H", 0.6667, 0.1667, 0.322], ["H", 0.8333, 0.5, 0.322], ["H", 0.0, 0.8333, 0.322], ["H", 1.0, 0.3333, 0.322], ["Ga", 0.9995, 0.5048, 0.0013], ["Ga", 0.1704, 0.8543, 0.0021], ["Ga", 0.0196, 0.9962, 0.0018], ["Ga", 0.1667, 0.3304, 0.9992], ["Ga", 0.3316, 0.6683, 0.9986], ["Ga", 0.3142, 0.1473, 0.0013], ["Ga", 0.4941, 0.4925, 0.9982], ["Ga", 0.6706, 0.8314, 0.0069], ["Ga", 0.5031, 0.0066, 0.9985], ["Ga", 0.6711, 0.3366, 0.9983], ["Ga", 0.8384, 0.6706, 0.9992], ["Ga", 0.8393, 0.1647, 0.9973], ["N", 0.1696, 0.6772, 0.0118], ["N", 0.3443, 0.0019, 0.0157], ["N", 0.1658, 0.1715, 0.0157], ["N", 0.3326, 0.502, 0.0118], ["N", 0.5036, 0.8361, 0.0113], ["N", 0.4932, 0.3233, 0.0104], ["N", 0.6634, 0.66, 0.0124], ["N", 0.8428, 0.9983, 0.0111], ["N", 0.674, 0.1687, 0.0113], ["N", 0.8303, 0.5018, 0.0132], ["N", 0.996, 0.8264, 0.0162], ["N", 0.0014, 0.335, 0.0118], ["Ga", 0.167, 0.6685, 0.0518], ["Ga", 0.3349, 0.0004, 0.0536], ["Ga", 0.1672, 0.1681, 0.0537], ["Ga", 0.3331, 0.4998, 0.0515], ["Ga", 0.4981, 0.8339, 0.0523], ["Ga", 0.4991, 0.3313, 0.0511], ["Ga", 0.6665, 0.6634, 0.0526], ["Ga", 0.8369, 0.0025, 0.0524], ["Ga", 0.6678, 0.1673, 0.0511], ["Ga", 0.8326, 0.5002, 0.0522], ["Ga", 0.9992, 0.8319, 0.0539], ["Ga", 0.0006, 0.3333, 0.0515], ["N", 0.0, 0.5, 0.0651], ["N", 0.1667, 0.8333, 0.0651], ["N", 0.0, 0.0, 0.0651], ["N", 0.1667, 0.3333, 0.0651], ["N", 0.3333, 0.6667, 0.0651], ["N", 0.3333, 0.1667, 0.0651], ["N", 0.5, 0.5, 0.0651], ["N", 0.6667, 0.8333, 0.0651], ["N", 0.5, 0.0, 0.0651], ["N", 0.6667, 0.3333, 0.0651], ["N", 0.8333, 0.6667, 0.0651], ["N", 0.8333, 0.1667, 0.0651], ["Ga", 0.0, 0.5, 0.1045], ["Ga", 0.1667, 0.8333, 0.1045], ["Ga", 0.0, 0.0, 0.1045], ["Ga", 0.1667, 0.3333, 0.1045], ["Ga", 0.3333, 0.6667, 0.1045], ["Ga", 0.3333, 0.1667, 0.1045], ["Ga", 0.5, 0.5, 0.1045], ["Ga", 0.6667, 0.8333, 0.1045], ["Ga", 0.5, 0.0, 0.1045], ["Ga", 0.6667, 0.3333, 0.1045], ["Ga", 0.8333, 0.6667, 0.1045], ["Ga", 0.8333, 0.1667, 0.1045], ["N", 0.1667, 0.6667, 0.1174], ["N", 0.3333, 1.0, 0.1174], ["N", 0.1667, 0.1667, 0.1174], ["N", 0.3333, 0.5, 0.1174], ["N", 0.5, 0.8333, 0.1174], ["N", 0.5, 0.3333, 0.1174], ["N", 0.6667, 0.6667, 0.1174], ["N", 0.8333, 1.0, 0.1174], ["N", 0.6667, 0.1667, 0.1174], ["N", 0.8333, 0.5, 0.1174], ["N", 0.0, 0.8333, 0.1174], ["N", 1.0, 0.3333, 0.1174], ["Ga", 0.1667, 0.6667, 0.1567], ["Ga", 0.3333, 1.0, 0.1567], ["Ga", 0.1667, 0.1667, 0.1567], ["Ga", 0.3333, 0.5, 0.1567], ["Ga", 0.5, 0.8333, 0.1567], ["Ga", 0.5, 0.3333, 0.1567], ["Ga", 0.6667, 0.6667, 0.1567], ["Ga", 0.8333, 1.0, 0.1567], ["Ga", 0.6667, 0.1667, 0.1567], ["Ga", 0.8333, 0.5, 0.1567], ["Ga", 0.0, 0.8333, 0.1567], ["Ga", 1.0, 0.3333, 0.1567], ["N", 0.0, 0.5, 0.1696], ["N", 0.1667, 0.8333, 0.1696], ["N", 0.0, 0.0, 0.1696], ["N", 0.1667, 0.3333, 0.1696], ["N", 0.3333, 0.6667, 0.1696], ["N", 0.3333, 0.1667, 0.1696], ["N", 0.5, 0.5, 0.1696], ["N", 0.6667, 0.8333, 0.1696], ["N", 0.5, 0.0, 0.1696], ["N", 0.6667, 0.3333, 0.1696], ["N", 0.8333, 0.6667, 0.1696], ["N", 0.8333, 0.1667, 0.1696], ["Ga", 0.0, 0.5, 0.209], ["Ga", 0.1667, 0.8333, 0.209], ["Ga", 0.0, 0.0, 0.209], ["Ga", 0.1667, 0.3333, 0.209], ["Ga", 0.3333, 0.6667, 0.209], ["Ga", 0.3333, 0.1667, 0.209], ["Ga", 0.5, 0.5, 0.209], ["Ga", 0.6667, 0.8333, 0.209], ["Ga", 0.5, 0.0, 0.209], ["Ga", 0.6667, 0.3333, 0.209], ["Ga", 0.8333, 0.6667, 0.209], ["Ga", 0.8333, 0.1667, 0.209], ["N", 0.1667, 0.6667, 0.2218], ["N", 0.3333, 1.0, 0.2218], ["N", 0.1667, 0.1667, 0.2218], ["N", 0.3333, 0.5, 0.2218], ["N", 0.5, 0.8333, 0.2218], ["N", 0.5, 0.3333, 0.2218], ["N", 0.6667, 0.6667, 0.2218], ["N", 0.8333, 1.0, 0.2218], ["N", 0.6667, 0.1667, 0.2218], ["N", 0.8333, 0.5, 0.2218], ["N", 0.0, 0.8333, 0.2218], ["N", 1.0, 0.3333, 0.2218], ["H", 0.3333, 1.0, 0.2424], ["H", 0.1667, 0.1667, 0.2424], ["H", 0.3333, 0.5, 0.2424], ["H", 0.5, 0.8333, 0.2424], ["H", 0.6667, 0.6667, 0.2424], ["H", 0.6667, 0.1667, 0.2424], ["H", 0.8333, 0.5, 0.2424], ["H", 0.0, 0.8333, 0.2424], ["H", 1.0, 0.3333, 0.2424], ["O", 0.2783, 0.4181, 0.6491], ["O", 0.5378, 0.681, 0.8265], ["La", 0.1313, 0.7159, 0.9405], ["La", 0.7495, 0.0302, 0.6885], ["Ca", 0.7363, 0.6522, 0.8202], ["O", 0.1076, 0.5035, 0.9193], ["O", 0.3631, 0.5302, 0.7731], ["La", 0.8977, 0.4513, 0.6991], ["O", 0.4053, 0.897, 0.6007], ["O", 0.6872, 0.3541, 0.9608], ["O", 0.325, 0.7907, 0.9074], ["O", 0.497, 0.488, 0.9612], ["O", 0.3484, 0.2908, 0.7125], ["O", 0.7835, 0.5643, 0.7176], ["O", 0.3106, 0.4985, 0.8688], ["O", 0.7788, 0.2232, 0.7184], ["La", 0.6846, 0.6724, 0.6815], ["N", 0.169, 0.9974, 0.9752], ["O", 0.5291, 0.2948, 0.7621], ["O", 0.936, 0.3957, 0.7713], ["La", 0.0726, 0.0741, 0.9381], ["O", 0.4796, 0.0128, 0.9619], ["O", 0.1981, 0.8262, 0.8557], ["La", 0.304, 0.4921, 0.8207], ["O", 0.8609, 0.7219, 0.9637], ["O", 0.5467, 0.689, 0.9186], ["N", 0.6951, 0.6604, 0.7704], ["La", 0.473, 0.2025, 0.9397], ["O", 0.6308, 0.2019, 0.9084], ["O", 0.2674, 0.0392, 0.7921], ["La", 0.4278, 0.3311, 0.6322], ["La", 0.9792, 0.8291, 0.874], ["La", 0.1415, 0.5938, 0.877], ["La", 0.226, 0.143, 0.7471], ["La", 0.5503, 0.097, 0.7418], ["La", 0.1668, 0.5508, 0.7568], ["La", 0.9278, 0.141, 0.8812], ["O", 0.3144, 0.2879, 0.8249], ["O", 0.1185, 0.2509, 0.9059], ["O", 0.0119, 0.6815, 0.7682], ["O", 0.253, 0.0643, 0.6484], ["O", 0.5921, 0.8106, 0.6626], ["O", 0.8946, 0.1781, 0.6031], ["La", 0.2208, 0.3729, 0.6952], ["La", 0.0795, 0.0691, 0.813], ["O", 0.9208, 0.4418, 0.6542], ["O", 0.1239, 0.2995, 0.739], ["La", 0.4731, 0.2282, 0.8094], ["O", 0.4418, 0.5887, 0.7065], ["O", 0.5181, 0.3985, 0.9034], ["O", 0.4854, 0.2043, 0.8555], ["La", 0.6878, 0.6068, 0.9336], ["La", 0.382, 0.9876, 0.882], ["Ca", 0.0664, 0.9886, 0.6778], ["La", 0.3001, 0.2612, 0.8766], ["O", 0.7237, 0.4271, 0.8147], ["N", 0.1826, 0.5091, 0.5917], ["N", 0.0042, 0.6834, 0.5921], ["La", 0.3009, 0.4837, 0.9335], ["O", 0.2828, 0.7393, 0.6491], ["La", 0.2117, 0.878, 0.6248], ["O", 0.8962, 0.9495, 0.9043], ["O", 0.818, 0.8905, 0.7072], ["O", 0.899, 0.3517, 0.8682], ["La", 0.4389, 0.7002, 0.6211], ["O", 0.0481, 0.99, 0.5993], ["O", 0.5245, 0.9523, 0.7078], ["N", 0.2656, 0.0731, 0.9075], ["O", 0.8909, 0.7856, 0.6534], ["O", 0.9908, 0.5206, 0.9649], ["La", 0.8706, 0.9637, 0.6239], ["O", 0.1242, 0.5573, 0.8252], ["O", 0.3248, 0.7591, 0.7799], ["O", 0.9663, 0.8245, 0.8248], ["La", 0.551, 0.7905, 0.7842], ["O", 0.9877, 0.6637, 0.9027], ["La", 0.9086, 0.8119, 0.7437], ["La", 0.0556, 0.3621, 0.6299], ["O", 0.6494, 0.3601, 0.6037], ["O", 0.7387, 0.6272, 0.867], ["La", 0.7843, 0.488, 0.767], ["La", 0.9095, 0.364, 0.8208], ["La", 0.8688, 0.3353, 0.9371], ["O", 0.1764, 0.298, 0.9629], ["O", 0.0652, 0.0846, 0.8587], ["La", 0.5022, 0.4927, 0.7436], ["O", 0.6231, 0.4823, 0.6546], ["O", 0.4692, 0.5031, 0.602], ["O", 0.3254, 0.6739, 0.9614], ["O", 0.8512, 0.1541, 0.9603], ["Ca", 0.5007, 0.8494, 0.9379], ["La", 0.6859, 0.3838, 0.8755], ["La", 0.1595, 0.7905, 0.8063], ["O", 0.9703, 0.1374, 0.664], ["Ca", 0.5454, 0.6483, 0.8741], ["O", 0.9946, 0.0207, 0.7676], ["La", 0.9009, 0.17, 0.7609], ["La", 0.3702, 0.7454, 0.69], ["N", 0.6554, 0.036, 0.7722], ["La", 0.822, 0.5461, 0.6272], ["O", 0.0001, 0.2288, 0.8084], ["O", 0.1385, 0.5497, 0.7095], ["O", 0.1241, 0.9642, 0.72], ["O", 0.6633, 0.8278, 0.6018]]}, "structure_after_r2scan": {"lattice_angstrom": [[9.567, 5.524, 0.0], [-9.567, 5.524, 0.0], [0.0, 0.0, 49.716]], "sites_fractional": [["Ga", 0.0173, 0.5179, 0.5683], ["Ga", 0.1437, 0.8157, 0.5628], ["Ga", 0.0059, 0.0026, 0.5637], ["Ga", 0.1682, 0.36, 0.5646], ["Ga", 0.3151, 0.6488, 0.5622], ["Ga", 0.3285, 0.1672, 0.5573], ["Ga", 0.5007, 0.5014, 0.5656], ["Ga", 0.6656, 0.8282, 0.5645], ["Ga", 0.484, 0.9807, 0.5675], ["Ga", 0.6648, 0.3324, 0.5675], ["Ga", 0.8545, 0.6681, 0.5638], ["Ga", 0.8382, 0.1691, 0.5667], ["N", 0.1675, 0.6704, 0.5482], ["N", 0.3219, 0.9941, 0.553], ["N", 0.1663, 0.18, 0.5525], ["N", 0.3415, 0.5002, 0.5487], ["N", 0.4937, 0.822, 0.5523], ["N", 0.4999, 0.3325, 0.5521], ["N", 0.6755, 0.6636, 0.5533], ["N", 0.8334, 0.9995, 0.5527], ["N", 0.6579, 0.1567, 0.5558], ["N", 0.8325, 0.4909, 0.552], ["N", 0.998, 0.8399, 0.548], ["N", 0.9934, 0.3356, 0.5512], ["Ga", 0.1658, 0.6657, 0.5106], ["Ga", 0.332, 0.9968, 0.5122], ["Ga", 0.1643, 0.1691, 0.512], ["Ga", 0.3344, 0.4997, 0.511], ["Ga", 0.4989, 0.8313, 0.5128], ["Ga", 0.5029, 0.3361, 0.5121], ["Ga", 0.6686, 0.6663, 0.5132], ["Ga", 0.8331, 0.0004, 0.513], ["Ga", 0.666, 0.1656, 0.5143], ["Ga", 0.8341, 0.4981, 0.5131], ["Ga", 0.9992, 0.8337, 0.5105], ["Ga", 0.9983, 0.3341, 0.5127], ["N", 0.0, 0.5, 0.4992], ["N", 0.1667, 0.8333, 0.4992], ["N", 0.0, 0.0, 0.4992], ["N", 0.1667, 0.3333, 0.4992], ["N", 0.3333, 0.6667, 0.4992], ["N", 0.3333, 0.1667, 0.4992], ["N", 0.5, 0.5, 0.4992], ["N", 0.6667, 0.8333, 0.4992], ["N", 0.5, 0.0, 0.4992], ["N", 0.6667, 0.3333, 0.4992], ["N", 0.8333, 0.6667, 0.4992], ["N", 0.8333, 0.1667, 0.4992], ["Ga", 0.0, 0.5, 0.4599], ["Ga", 0.1667, 0.8333, 0.4599], ["Ga", 0.0, 0.0, 0.4599], ["Ga", 0.1667, 0.3333, 0.4599], ["Ga", 0.3333, 0.6667, 0.4599], ["Ga", 0.3333, 0.1667, 0.4599], ["Ga", 0.5, 0.5, 0.4599], ["Ga", 0.6667, 0.8333, 0.4599], ["Ga", 0.5, 0.0, 0.4599], ["Ga", 0.6667, 0.3333, 0.4599], ["Ga", 0.8333, 0.6667, 0.4599], ["Ga", 0.8333, 0.1667, 0.4599], ["N", 0.1667, 0.6667, 0.447], ["N", 0.3333, 1.0, 0.447], ["N", 0.1667, 0.1667, 0.447], ["N", 0.3333, 0.5, 0.447], ["N", 0.5, 0.8333, 0.447], ["N", 0.5, 0.3333, 0.447], ["N", 0.6667, 0.6667, 0.447], ["N", 0.8333, 1.0, 0.447], ["N", 0.6667, 0.1667, 0.447], ["N", 0.8333, 0.5, 0.447], ["N", 0.0, 0.8333, 0.447], ["N", 1.0, 0.3333, 0.447], ["Ga", 0.1667, 0.6667, 0.4076], ["Ga", 0.3333, 1.0, 0.4076], ["Ga", 0.1667, 0.1667, 0.4076], ["Ga", 0.3333, 0.5, 0.4076], ["Ga", 0.5, 0.8333, 0.4076], ["Ga", 0.5, 0.3333, 0.4076], ["Ga", 0.6667, 0.6667, 0.4076], ["Ga", 0.8333, 1.0, 0.4076], ["Ga", 0.6667, 0.1667, 0.4076], ["Ga", 0.8333, 0.5, 0.4076], ["Ga", 0.0, 0.8333, 0.4076], ["Ga", 1.0, 0.3333, 0.4076], ["N", 0.0, 0.5, 0.3948], ["N", 0.1667, 0.8333, 0.3948], ["N", 0.0, 0.0, 0.3948], ["N", 0.1667, 0.3333, 0.3948], ["N", 0.3333, 0.6667, 0.3948], ["N", 0.3333, 0.1667, 0.3948], ["N", 0.5, 0.5, 0.3948], ["N", 0.6667, 0.8333, 0.3948], ["N", 0.5, 0.0, 0.3948], ["N", 0.6667, 0.3333, 0.3948], ["N", 0.8333, 0.6667, 0.3948], ["N", 0.8333, 0.1667, 0.3948], ["Ga", 0.0, 0.5, 0.3554], ["Ga", 0.1667, 0.8333, 0.3554], ["Ga", 0.0, 0.0, 0.3554], ["Ga", 0.1667, 0.3333, 0.3554], ["Ga", 0.3333, 0.6667, 0.3554], ["Ga", 0.3333, 0.1667, 0.3554], ["Ga", 0.5, 0.5, 0.3554], ["Ga", 0.6667, 0.8333, 0.3554], ["Ga", 0.5, 0.0, 0.3554], ["Ga", 0.6667, 0.3333, 0.3554], ["Ga", 0.8333, 0.6667, 0.3554], ["Ga", 0.8333, 0.1667, 0.3554], ["N", 0.1667, 0.6667, 0.3425], ["N", 0.3333, 1.0, 0.3425], ["N", 0.1667, 0.1667, 0.3425], ["N", 0.3333, 0.5, 0.3425], ["N", 0.5, 0.8333, 0.3425], ["N", 0.5, 0.3333, 0.3425], ["N", 0.6667, 0.6667, 0.3425], ["N", 0.8333, 1.0, 0.3425], ["N", 0.6667, 0.1667, 0.3425], ["N", 0.8333, 0.5, 0.3425], ["N", 0.0, 0.8333, 0.3425], ["N", 1.0, 0.3333, 0.3425], ["H", 0.3333, 1.0, 0.322], ["H", 0.1667, 0.1667, 0.322], ["H", 0.3333, 0.5, 0.322], ["H", 0.5, 0.8333, 0.322], ["H", 0.6667, 0.6667, 0.322], ["H", 0.6667, 0.1667, 0.322], ["H", 0.8333, 0.5, 0.322], ["H", 0.0, 0.8333, 0.322], ["H", 1.0, 0.3333, 0.322], ["Ga", 0.0007, 0.508, 0.0013], ["Ga", 0.1705, 0.8553, 0.002], ["Ga", 0.0185, 0.9962, 0.0014], ["Ga", 0.1683, 0.3327, 0.999], ["Ga", 0.3323, 0.6708, 0.9986], ["Ga", 0.3133, 0.1473, 0.0008], ["Ga", 0.4956, 0.4947, 0.9973], ["Ga", 0.6714, 0.833, 0.0066], ["Ga", 0.5037, 0.0107, 0.9983], ["Ga", 0.6721, 0.338, 0.9989], ["Ga", 0.8376, 0.6718, 0.9992], ["Ga", 0.8399, 0.1671, 0.9975], ["N", 0.1707, 0.6791, 0.0121], ["N", 0.3439, 0.0033, 0.0157], ["N", 0.1655, 0.1722, 0.0154], ["N", 0.3344, 0.5042, 0.0116], ["N", 0.5048, 0.8392, 0.0112], ["N", 0.4932, 0.3248, 0.0103], ["N", 0.6634, 0.6613, 0.0125], ["N", 0.8433, 0.0001, 0.0114], ["N", 0.6749, 0.1705, 0.0118], ["N", 0.8314, 0.5041, 0.0135], ["N", 0.9961, 0.8272, 0.0162], ["N", 0.0029, 0.3379, 0.0119], ["Ga", 0.1672, 0.6689, 0.0517], ["Ga", 0.3349, 0.0006, 0.0535], ["Ga", 0.1671, 0.1682, 0.0534], ["Ga", 0.3334, 0.5001, 0.0512], ["Ga", 0.4983, 0.8344, 0.052], ["Ga", 0.4987, 0.3313, 0.0508], ["Ga", 0.6663, 0.6634, 0.0523], ["Ga", 0.8371, 0.0027, 0.0522], ["Ga", 0.6677, 0.1674, 0.0512], ["Ga", 0.8328, 0.5006, 0.0522], ["Ga", 0.9991, 0.832, 0.0538], ["Ga", 0.0008, 0.3338, 0.0514], ["N", 0.0, 0.5, 0.0651], ["N", 0.1667, 0.8333, 0.0651], ["N", 0.0, 0.0, 0.0651], ["N", 0.1667, 0.3333, 0.0651], ["N", 0.3333, 0.6667, 0.0651], ["N", 0.3333, 0.1667, 0.0651], ["N", 0.5, 0.5, 0.0651], ["N", 0.6667, 0.8333, 0.0651], ["N", 0.5, 0.0, 0.0651], ["N", 0.6667, 0.3333, 0.0651], ["N", 0.8333, 0.6667, 0.0651], ["N", 0.8333, 0.1667, 0.0651], ["Ga", 0.0, 0.5, 0.1045], ["Ga", 0.1667, 0.8333, 0.1045], ["Ga", 0.0, 0.0, 0.1045], ["Ga", 0.1667, 0.3333, 0.1045], ["Ga", 0.3333, 0.6667, 0.1045], ["Ga", 0.3333, 0.1667, 0.1045], ["Ga", 0.5, 0.5, 0.1045], ["Ga", 0.6667, 0.8333, 0.1045], ["Ga", 0.5, 0.0, 0.1045], ["Ga", 0.6667, 0.3333, 0.1045], ["Ga", 0.8333, 0.6667, 0.1045], ["Ga", 0.8333, 0.1667, 0.1045], ["N", 0.1667, 0.6667, 0.1174], ["N", 0.3333, 1.0, 0.1174], ["N", 0.1667, 0.1667, 0.1174], ["N", 0.3333, 0.5, 0.1174], ["N", 0.5, 0.8333, 0.1174], ["N", 0.5, 0.3333, 0.1174], ["N", 0.6667, 0.6667, 0.1174], ["N", 0.8333, 1.0, 0.1174], ["N", 0.6667, 0.1667, 0.1174], ["N", 0.8333, 0.5, 0.1174], ["N", 0.0, 0.8333, 0.1174], ["N", 1.0, 0.3333, 0.1174], ["Ga", 0.1667, 0.6667, 0.1567], ["Ga", 0.3333, 1.0, 0.1567], ["Ga", 0.1667, 0.1667, 0.1567], ["Ga", 0.3333, 0.5, 0.1567], ["Ga", 0.5, 0.8333, 0.1567], ["Ga", 0.5, 0.3333, 0.1567], ["Ga", 0.6667, 0.6667, 0.1567], ["Ga", 0.8333, 1.0, 0.1567], ["Ga", 0.6667, 0.1667, 0.1567], ["Ga", 0.8333, 0.5, 0.1567], ["Ga", 0.0, 0.8333, 0.1567], ["Ga", 1.0, 0.3333, 0.1567], ["N", 0.0, 0.5, 0.1696], ["N", 0.1667, 0.8333, 0.1696], ["N", 0.0, 0.0, 0.1696], ["N", 0.1667, 0.3333, 0.1696], ["N", 0.3333, 0.6667, 0.1696], ["N", 0.3333, 0.1667, 0.1696], ["N", 0.5, 0.5, 0.1696], ["N", 0.6667, 0.8333, 0.1696], ["N", 0.5, 0.0, 0.1696], ["N", 0.6667, 0.3333, 0.1696], ["N", 0.8333, 0.6667, 0.1696], ["N", 0.8333, 0.1667, 0.1696], ["Ga", 0.0, 0.5, 0.209], ["Ga", 0.1667, 0.8333, 0.209], ["Ga", 0.0, 0.0, 0.209], ["Ga", 0.1667, 0.3333, 0.209], ["Ga", 0.3333, 0.6667, 0.209], ["Ga", 0.3333, 0.1667, 0.209], ["Ga", 0.5, 0.5, 0.209], ["Ga", 0.6667, 0.8333, 0.209], ["Ga", 0.5, 0.0, 0.209], ["Ga", 0.6667, 0.3333, 0.209], ["Ga", 0.8333, 0.6667, 0.209], ["Ga", 0.8333, 0.1667, 0.209], ["N", 0.1667, 0.6667, 0.2218], ["N", 0.3333, 1.0, 0.2218], ["N", 0.1667, 0.1667, 0.2218], ["N", 0.3333, 0.5, 0.2218], ["N", 0.5, 0.8333, 0.2218], ["N", 0.5, 0.3333, 0.2218], ["N", 0.6667, 0.6667, 0.2218], ["N", 0.8333, 1.0, 0.2218], ["N", 0.6667, 0.1667, 0.2218], ["N", 0.8333, 0.5, 0.2218], ["N", 0.0, 0.8333, 0.2218], ["N", 1.0, 0.3333, 0.2218], ["H", 0.3333, 1.0, 0.2424], ["H", 0.1667, 0.1667, 0.2424], ["H", 0.3333, 0.5, 0.2424], ["H", 0.5, 0.8333, 0.2424], ["H", 0.6667, 0.6667, 0.2424], ["H", 0.6667, 0.1667, 0.2424], ["H", 0.8333, 0.5, 0.2424], ["H", 0.0, 0.8333, 0.2424], ["H", 1.0, 0.3333, 0.2424], ["O", 0.2863, 0.4366, 0.649], ["O", 0.5426, 0.7096, 0.8273], ["La", 0.1287, 0.7239, 0.9395], ["La", 0.7519, 0.0452, 0.6876], ["Ca", 0.7399, 0.6734, 0.8197], ["O", 0.1074, 0.5135, 0.9187], ["O", 0.3696, 0.575, 0.7748], ["La", 0.9084, 0.471, 0.6995], ["O", 0.4025, 0.8996, 0.6003], ["O", 0.6935, 0.3583, 0.962], ["O", 0.323, 0.8015, 0.9076], ["O", 0.503, 0.4935, 0.9604], ["O", 0.3631, 0.3091, 0.7105], ["O", 0.8036, 0.5906, 0.7173], ["O", 0.3091, 0.513, 0.8686], ["O", 0.795, 0.2399, 0.7182], ["La", 0.6898, 0.685, 0.6828], ["N", 0.1672, 0.9962, 0.975], ["O", 0.529, 0.3141, 0.7626], ["O", 0.9446, 0.422, 0.7692], ["La", 0.0833, 0.0832, 0.9373], ["O", 0.4821, 0.0259, 0.962], ["O", 0.1933, 0.8391, 0.8564], ["La", 0.3016, 0.5057, 0.8202], ["O", 0.8558, 0.7287, 0.964], ["O", 0.5485, 0.7058, 0.9184], ["N", 0.6959, 0.6725, 0.7704], ["La", 0.4858, 0.2259, 0.9389], ["O", 0.6513, 0.2325, 0.9088], ["O", 0.2715, 0.0606, 0.7928], ["La", 0.4312, 0.337, 0.6341], ["La", 0.9785, 0.8448, 0.8732], ["La", 0.137, 0.6025, 0.876], ["La", 0.242, 0.1561, 0.7449], ["La", 0.5678, 0.1164, 0.7442], ["La", 0.1745, 0.5959, 0.758], ["La", 0.9351, 0.1625, 0.8823], ["O", 0.3256, 0.3094, 0.8249], ["O", 0.1276, 0.2672, 0.9065], ["O", 0.02, 0.7051, 0.7688], ["O", 0.2614, 0.0837, 0.6462], ["O", 0.5947, 0.8223, 0.6628], ["O", 0.892, 0.1811, 0.6029], ["La", 0.2371, 0.3983, 0.6961], ["La", 0.0888, 0.0945, 0.812], ["O", 0.9261, 0.4505, 0.6545], ["O", 0.1584, 0.3248, 0.7405], ["La", 0.4818, 0.2453, 0.8095], ["O", 0.4507, 0.6093, 0.7074], ["O", 0.521, 0.4154, 0.9029], ["O", 0.4927, 0.2179, 0.8561], ["La", 0.6933, 0.6269, 0.9317], ["La", 0.38, 0.9977, 0.882], ["Ca", 0.0675, 0.0022, 0.6766], ["La", 0.3057, 0.2769, 0.8759], ["O", 0.7298, 0.4464, 0.8152], ["N", 0.1832, 0.5098, 0.5916], ["N", 0.0057, 0.6867, 0.5921], ["La", 0.3031, 0.4941, 0.9327], ["O", 0.2848, 0.7517, 0.6495], ["La", 0.2141, 0.8871, 0.6248], ["O", 0.9019, 0.9656, 0.9046], ["O", 0.8257, 0.9094, 0.7065], ["O", 0.9077, 0.3714, 0.8661], ["La", 0.433, 0.6966, 0.6221], ["O", 0.0413, 0.9879, 0.5994], ["O", 0.5328, 0.9674, 0.7099], ["N", 0.2703, 0.086, 0.9075], ["O", 0.894, 0.7958, 0.6531], ["O", 0.9943, 0.531, 0.9653], ["La", 0.8631, 0.9647, 0.6236], ["O", 0.1273, 0.5781, 0.823], ["O", 0.3415, 0.8116, 0.7788], ["O", 0.9683, 0.8467, 0.8245], ["La", 0.557, 0.8217, 0.786], ["O", 0.9787, 0.6713, 0.9025], ["La", 0.9168, 0.8327, 0.7435], ["La", 0.0543, 0.3622, 0.6305], ["O", 0.6511, 0.3655, 0.6037], ["O", 0.739, 0.6458, 0.8668], ["La", 0.7859, 0.5087, 0.7665], ["La", 0.9133, 0.3775, 0.8183], ["La", 0.8718, 0.342, 0.9377], ["O", 0.1839, 0.3067, 0.9628], ["O", 0.0667, 0.1063, 0.8582], ["La", 0.4909, 0.5101, 0.7464], ["O", 0.6317, 0.4944, 0.6556], ["O", 0.4644, 0.501, 0.6017], ["O", 0.3271, 0.6811, 0.9616], ["O", 0.8526, 0.1588, 0.9608], ["Ca", 0.4978, 0.8595, 0.938], ["La", 0.6965, 0.4051, 0.8745], ["La", 0.1645, 0.8159, 0.807], ["O", 0.9691, 0.1445, 0.6618], ["Ca", 0.5435, 0.6636, 0.8737], ["O", 0.0091, 0.045, 0.7663], ["La", 0.9262, 0.2029, 0.7586], ["La", 0.3778, 0.7653, 0.6905], ["N", 0.682, 0.075, 0.7758], ["La", 0.8235, 0.5528, 0.6276], ["O", 0.0356, 0.2726, 0.8057], ["O", 0.1489, 0.575, 0.7107], ["O", 0.1274, 0.9757, 0.7183], ["O", 0.656, 0.8251, 0.6016]]}, "definitions": "The barrier for holes is the channel's valence edge less the insulator's, and that for electrons is the insulator's conduction edge less the channel's. By our own rule, the glass's valence edge passes over one filled level for every 20 anions, which in oxides usually puts it 0.2 to 0.7 eV under the highest, and with nitrogen can put it further. Its conduction edge passes over up to as many empty levels that are spread over fewer than ten atoms.", "run_times": ["r²SCAN and HSE06 on the channel's crystal (4 atoms): 11 s on 16 vCPUs (Intel Xeon).", "melt, quench and vibrations of the glass with PET-MAD, 6 runs (93 atoms): 1,504 to 1,628 s each on 4 vCPUs (AMD EPYC).", "r²SCAN relaxation of the glass in the DFT code, 6 runs (93 atoms): 312 to 1,517 s each on 16 vCPUs (Intel Xeon).", "levels of the glass in the DFT code, once with HSE06 and twice with dielectric-dependent PBE0, 6 runs (93 atoms): 301 to 491 s each on 16 vCPUs (AMD EPYC, Intel Xeon).", "melt and quench of the insulator on the channel with PET-MAD, 10 runs (272 atoms): 555 to 3,339 s each on 16 vCPUs (AMD EPYC, Intel Xeon).", "r²SCAN relaxation of the stack in the DFT code, 10 runs (362 atoms): 483 to 1,519 s each on 16 vCPUs (AMD EPYC, Intel Xeon)."]}